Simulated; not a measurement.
{"formula": "Zr5Ag0.714Al0.286Sb3", "space_group": "P6_3/mcm", "property": "random alloy", "of": {"alloy": "Zr5Ag1-xAlxSb3", "x": 0.286}, "method": {"name": "r²SCAN on a special quasirandom cell of 126 atoms, at 0 K and without the entropy of mixing", "program": "The DFT code, and icet 4.0 for the arrangement", "known_error": "We have no test on such alloys, and in our tests on eight alloys of two metals, the mixing energy missed the measured or fitted one by 17 meV per atom on average, and by 48 in Cu–Au."}, "notes": ["In our tests two codes' mixing energies differed by up to 1.3 meV per atom, which here would be 0.06 eV in the interaction parameter.", "The cell holds only 4 Al atoms, so it is a rough stand-in for a random alloy.", "The distances are means over each shared site's 8 nearest atoms."], "caution": "Some of these results are doubtful; see the notes after them.", "structure": {"cell": {"a": 8.699, "c": 5.874}, "sites": [["Zr", "4d", "1/3", "2/3", 0], ["Zr", "6g", 0.2767, 0, 0.25], [{"Ag": 0.714, "Al": 0.286}, "2b", 0, 0, 0], ["Sb", "6g", 0.6184, 0, 0.25]], "relaxed_in": "r²SCAN", "starting_structure": "one between the relaxed Zr5AgSb3 and Zr5AlSb3, both begun in the structure of Zr5AgSb3, which is a calculated one from the Materials Project"}, "values": {"mixing_energy_meV_per_atom": -2.6, "interaction_parameter_eV_per_shared_site": -0.114, "formation_energy_eV_per_atom": -0.742, "net_spin_moment_μB_per_atom": 0.0, "density_g_per_cm3": 7.82, "volume_Å3_per_atom": 21.39, "volume_above_vegards_law_percent": 0.0, "mean_nearest_neighbour_distances_Å": {"Zr–Ag": 2.83, "Zr–Al": 2.79, "Ag–Ag": 2.97, "Ag–Al": 2.89, "Al–Al": 2.96}}, "ground_state": {"method": "r²SCAN", "program": "dft", "energy_above_hull_meV_per_atom": 0}, "notes_on_the_results": {"notes": ["The mixing energy takes the end members on the cell's own k-points, and would be −2.7 meV per atom with them on their usual meshes. In our tests on small cells of metals, the k-points left errors of up to 4 meV per atom in the mixing energy.", "Neither end member was found to have moments, and the cell was started with parallel spins on Ag. Another cell, which was started without spin, gave a mixing energy of −2.6 meV per atom, at x = 0.286. No other start was tried, so a lower state may exist.", "The cell ended with next to no moment.", "The structure is the supercell's average, in Zr5AgSb3's symmetry, and the atoms lie up to 0.07 Å from its sites. A learned potential took the relaxation's first steps, and DFT finished it.", "The formation energy is relative to ω-Zr (lower in r²SCAN than its usual form), fcc Ag, fcc Al and rhombohedral Sb."]}, "run_times": {"this_property": ["r²SCAN single point, 4 runs (18 atoms): from 15 s (96 k-points, light settings) to 30 s (96 k-points, spin-polarised, light settings) on 4 vCPUs (AMD EPYC), summing to 90 s.", "r²SCAN single point (18 atoms, 324 k-points): 11 s on 16 vCPUs (AMD EPYC).", "r²SCAN relaxation (18 atoms, 175 k-points, 4 steps): 15 s on 16 vCPUs (AMD EPYC).", "r²SCAN single point with band energies (18 atoms, 175 k-points, bands at 78 k-points): 15 s on 16 vCPUs (AMD EPYC).", "r²SCAN single point with density of states (18 atoms, 80 k-points, 640-point k-mesh for the density of states): 13 s on 16 vCPUs (AMD EPYC).", "r²SCAN+SOC single point with density of states (18 atoms, 80 k-points, 640-point k-mesh for the density of states): 43 s on 16 vCPUs (AMD EPYC).", "The learned potential PET-MAD, first guess at the structure, which DFT may not use (18 atoms): 24 s on 4 vCPUs (AMD EPYC).", "r²SCAN single point, 4 runs (18 atoms): from 14 s (96 k-points, light settings) to 23 s (96 k-points, spin-polarised, light settings) on 4 vCPUs (AMD EPYC), summing to 77 s.", "r²SCAN single point, 7 runs: from 12 s (18 atoms, 324 k-points) to 9.2 min (126 atoms, 48 k-points) on 16 vCPUs (AMD EPYC), summing to 20 min.", "r²SCAN relaxation, 2 runs (5 steps): 11 s (18 atoms, 175 k-points) and 10 min (126 atoms, 3×3×3 k-mesh) on 16 vCPUs.", "r²SCAN relaxation, 2 runs (126 atoms, 3×3×3 k-mesh, spin-polarised, 5 steps): 9.1 to 12 min each on 32 vCPUs (AMD EPYC).", "r²SCAN single point with band energies (18 atoms, 175 k-points, bands at 78 k-points): 23 s on 16 vCPUs (AMD EPYC).", "The learned potential PET-OMat, relaxations of the shaken end members, with the choice of their supercell (126 atoms): 41 s on 4 vCPUs (AMD EPYC).", "icet and the learned potential PET-OMat, search for a special quasirandom structure, and its relaxation to start DFT from (126 atoms): 60 s on 4 vCPUs (AMD EPYC).", "Together these used 20 vCPU-hours.", "Of these, the runs added for a random alloy's supercell (methods run: r²SCAN, a learned potential) used 20 vCPU-hours.", "A calculation may also rest on runs that weren't added for it.", "Its runs, timed or not, include those on its pure end members."]}}